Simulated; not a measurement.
{"formula": "SiO2", "space_group": "P4_32_12", "property": "Bader charges", "method": {"name": "r²SCAN, with Bader's analysis of the density", "program": "our DFT code", "known_error": "In our tests on over 100 crystals, our DFT code's and VASP's mean charges of an element differed by 0.01 e in the median, and by about 0.3 e at most, in perchlorates, where our DFT code's match a calculation with all the electrons."}, "notes": ["A Bader charge is not an oxidation state: in a salt it's usually smaller, and in an alloy it also counts how the atoms share the space.", "Our own script averages the atoms' charges, and gives any maximum of the density on a bond between two like atoms of a non-metal or metalloid to those atoms.", "The remaining notes are on the crystal's structure and ground state.", "A real form can lie above another if it is made at high pressure or temperature. DFT can also misrank two forms, as r²SCAN puts rutile above anatase, and hcp Co above bcc.", "The gap in r²SCAN is typically 20 to 30% too narrow, by our tests."], "caution": "The crystal's structure or ground state is in some doubt; see the notes after the results.", "values": {"mean_charges_e": {"Si": 3.37, "O": -1.69}, "mean_basin_volumes_Å3": {"Si": 2.7, "O": 19.0}}, "structure": {"cell": {"a": 7.527, "c": 8.645}, "sites": [["Si", "4a", 0.085, 0.085, 0], ["Si", "8b", 0.1194, 0.6749, 0.999], ["O", "8b", 0.0576, 0.3753, 0.404], ["O", "8b", 0.1191, 0.8836, 0.4521], ["O", "8b", 0.1359, 0.2057, 0.1469]], "relaxed_in": "r²SCAN", "starting_structure": "a measured one from the Crystallography Open Database"}, "ground_state": {"method": "r²SCAN", "program": "our DFT code", "energy_above_hull_meV_per_atom": 11, "magnetic_order": "none"}, "notes_on_the_results": {"notes": ["The remaining notes are on the crystal's structure and ground state.", "The crystal lies 11 meV per atom above another structure of this formula, a measured one (COD 9005017) in space group P3_221."]}, "run_times": {"this_property": ["Our DFT code, r²SCAN single point with Bader charges (36 atoms, 5×5×5 k-mesh): 22 s on 16 vCPUs (Intel Xeon)."]}}